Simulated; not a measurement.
{"subject": "A step of wet etching: the Ge–Si bond of Ge(OH)–Si at a corner of a ten-atom cage cut from silicon and capped with H, as on a (111) face, with Si elsewhere, attacked in water by water, with 3 further water molecules", "context": "The cluster is a free molecule that stands for one site of SiGe, with no lattice to hold it. The etchant is met in rinses and every aqueous bath. Clusters and etchants are crossed systematically, so this needn't be a workable etch, and one step's rate isn't a film's etch rate.", "cluster_smiles": "[OH][Ge:1]12[SiH2][SiH]3[SiH2][SiH]([SiH2][SiH]([SiH2]3)[SiH2:2]1)[SiH2]2", "etchant_smiles": "[OH2:3]", "numbered_atoms": "1 is the centre, 2 leaves it, and 3 or an atom like it attacks. Protons on N, O, S and halogens are free to move, so the names are of the starting forms.", "total_charge": 0, "method": {"search": "A learned potential (OrbMol-v2), with a correction for the solvent that we fitted to DFT, searched at random for the complexes, intermediates and saddles, with protons passing directly or by way of the other molecules. It kept only paths on which the named etchant breaks the named bond, though a water may bind the centre too, and which leave the cluster's other bonds whole. So an attack by another of the molecules, on another bond or on a capping group may be faster. Most of that search ran on a quicker network that we taught to copy the potential, which then refined the lowest. All structures are closed shells, so no path by way of radicals, or of the solid's own electrons and holes, was searched.", "structures_and_vibrations": "B3LYP-D4 in PySCF, in a C-PCM continuum of water with SMD's radii (but at least 2 Å for metals), then converged the lowest candidates, followed each saddle downhill to both its ends by relaxations in short steps, and gave the vibrations, by differences of its forces. Its basis is def2-SVP on H to F, and def2-TZVP on heavier atoms without the main groups' f functions, with diffuse functions on N, chalcogens and halogens. Every structure, vibration and energy here is from DFT or beyond. ", "energies": "Final energies are single points by PySCF, in the def2-TZVPD basis with density fitting, in SMD's continuum of water at 25 °C, with SMD18's radii for Br and I and at least 2 Å for each metal. Elements past Kr have def2's scalar-relativistic core potentials, and there is no other relativity, no spin–orbit coupling and no counterpoise correction. The second continuum is C-PCM, with 1.2 times the van der Waals radii (1.32 Å for H, and at least 2.4 Å for metals) and no surface tensions. The values in a vacuum are on the same structures. There most ions with two or more negative charges don't bind their last electrons, which only the basis holds in.", "charges_and_bond_orders": "Charges, Wiberg's bond orders (both in intrinsic atomic orbitals) and frontier levels are ωB97M-V's in SMD. Atoms are numbered by their lines in that point's own structure, and angles are in degrees.", "free_energies": "A free energy adds to each method's energy the zero-point and thermal terms of a rigid rotor and harmonic oscillator, with Grimme's free-rotor entropy for soft modes, at 1 mol/L. Each state is the lowest arrangement that was found for it, with no symmetry number or entropy of conformers, so values are for one bond. Changes of conformer and of hydrogen bonds, the moves of protons away from an intermediate's centre or within the reactants' and products' complexes, and a metal's uptake of water are all taken to be fast.", "barriers_and_rates": "The barrier is the largest rise in free energy along the path, from the separate reactants, their complex, or any intermediate that is reached before that rise's top. B3LYP-D4, with estimated thermal terms, judges which minima off the path are so reached. But where such a minimum seemed deep enough to raise the barrier, and its way in lay within about 30 kJ/mol of that top, ωB97M-V at 25 °C settles it for all methods. Every method's barrier is along the path that is lowest by ωB97M-V, which needn't be its own lowest. Rates are Eyring's, with no tunnelling or recrossing. The continuum is that of pure water at 25 °C at every temperature, which is a rough stand-in for a hot or concentrated bath, and its own entropy is counted in the energy. Bringing molecules together costs a gas's entropy here, so a barrier from the separate reactants probably grows too fast with temperature, by roughly 15 kJ/mol in 100 K, and these rates give no reliable activation energy."}, "known_errors": "These calculations missed their check against measurements, in every method. On 31 measured rates of molecules in water, ωB97M-V's barriers are 13 kJ/mol (17%) off on average, which is over a hundredfold in rate. It orders 49 of 53 clearly different pairs of molecules' rates rightly, but its differences are about as far off as the measured ones are large. Against 19 etch rates of Si, Ge and their compounds, each taken as one site's barrier, it's 27 kJ/mol (30%) off, and orders only 16 of 21 clear pairs rightly, so it doesn't predict selectivities. Its 22 activation energies are 30 kJ/mol (51%) too low on average. No molecule tested an oxidation, fluoride's attack on Si, or any bond of Si or Ge but Si–O, and nothing tested HfO₂, ZrO₂, a low-k film or any III–V compound but AlN. For bonds of Ge, ωB97M-V rightly makes SiGe slower than Si in TMAH, but with a barrier 40 kJ/mol (46%) too high. That of Ge in H₂O₂ is 57 (83%) too high, which wrongly makes it slower than Si there, though it really etches far faster. In our own tests, three new searches in place of the one, with an earlier and less thorough way of following them up, moved 102 barriers by 4 kJ/mol (6%) on average, 13 of them by over 10, and by at most 26. Converging and vibrating the structures again in a triple-zeta basis on every atom moved 21 smaller cases' barriers by 1.2 kJ/mol (1.4%) on average, and by at most 4. The forces leave out the grid's response. Adding it, on a finer grid, moved 34 structures' free energies by 0.3 kJ/mol on average (0.4% of a typical barrier), and by at most 3.", "separate_reactants": {"about": "The zero of every level is the cluster alone at 1 mol/L, and the etchant together with its waters at 13.8 mol/L, which is pure water's 55.3 shared among such clusters, each in the continuum.", "cluster": {"centre": "Ge2", "centre's_charge": 0.35, "centre's_neighbours": [{"atoms": "Ge2–Si10", "group": "SiH₂(Si), which leaves", "length_ang": 2.397, "bond_order": 0.97, "charge": 0.27}, {"atoms": "Ge2–O1", "group": "OH", "length_ang": 1.847, "bond_order": 0.74, "charge": -0.88, "hydrogen_bonds_accepted": 0, "angle_from_the_leaving_atom": 105}, {"atoms": "Ge2–Si3", "group": "SiH₂(Si)", "length_ang": 2.404, "bond_order": 0.95, "charge": 0.25, "angle_from_the_leaving_atom": 110}, {"atoms": "Ge2–Si11", "group": "SiH₂(Si)", "length_ang": 2.404, "bond_order": 0.95, "charge": 0.25, "angle_from_the_leaving_atom": 110}], "highest_filled_eV": -9.034, "lowest_empty_eV": 0.162}, "etchant_with_its_waters": {"molecules": "4 H₂O", "highest_filled_eV": -11.552}}, "mechanism": "direct: no adduct of the new group was found to lie on the path", "lowest_path_found": [{"point": "the reactants' complex", "molecules": "GeSi₉H₁₆O + 4 H₂O", "free_energy_at_25_C_kJ_per_mol": {"ωB97M-V": 13.6, "PBE0-D3(BJ)": 8.6, "r²SCAN-D4": 10.2, "LC-ωPBE-D3(BJ)": 11.4, "ωB97M-V in C-PCM": 14.6}, "energy_without_thermal_terms_by_ωB97M-V_kJ_per_mol": -34.3, "centre": "Ge2", "centre's_charge": 0.34, "centre's_neighbours": [{"atoms": "Ge2–Si10", "group": "SiH₂(Si), which leaves", "length_ang": 2.401, "bond_order": 0.96, "charge": 0.26}, {"atoms": "Ge2–O1", "group": "OH", "length_ang": 1.844, "bond_order": 0.74, "charge": -0.84, "hydrogen_bonds_accepted": 1, "angle_from_the_leaving_atom": 109}, {"atoms": "Ge2–Si3", "group": "SiH₂(Si)", "length_ang": 2.404, "bond_order": 0.95, "charge": 0.24, "angle_from_the_leaving_atom": 110}, {"atoms": "Ge2–Si11", "group": "SiH₂(Si)", "length_ang": 2.395, "bond_order": 0.97, "charge": 0.27, "angle_from_the_leaving_atom": 111}], "imaginary_modes_counted_as_real_per_cm": ["23i"]}, {"point": "saddle 1", "what": "Between the two ends of its descents, Ge2–O12 forms, Ge2–Si10 breaks and H32 moves from O12 to Si10.", "unstable_mode_per_cm": "529i", "that_mode_mostly_changes": ["O12–H33"], "free_energy_at_25_C_kJ_per_mol": {"ωB97M-V": 150.5, "PBE0-D3(BJ)": 147.1, "r²SCAN-D4": 141.9, "LC-ωPBE-D3(BJ)": 165.3, "ωB97M-V in C-PCM": 162.1}, "energy_without_thermal_terms_by_ωB97M-V_kJ_per_mol": 114.2, "centre": "Ge2", "centre's_charge": 0.84, "centre's_neighbours": [{"atoms": "Ge2–Si10", "group": "SiH₂(Si), which leaves", "length_ang": 3.896, "bond_order": 0.04, "charge": -0.31}, {"atoms": "Ge2–O1", "group": "OH", "length_ang": 1.815, "bond_order": 0.8, "charge": -0.88, "hydrogen_bonds_accepted": 0, "angle_from_the_leaving_atom": 155}, {"atoms": "Ge2–Si3", "group": "SiH₂(Si)", "length_ang": 2.419, "bond_order": 0.93, "charge": 0.22, "angle_from_the_leaving_atom": 78}, {"atoms": "Ge2–Si11", "group": "SiH₂(Si)", "length_ang": 2.408, "bond_order": 0.95, "charge": 0.27, "angle_from_the_leaving_atom": 86}, {"atoms": "Ge2–O12", "group": "OH", "length_ang": 1.889, "bond_order": 0.61, "charge": -0.76, "hydrogen_bonds_accepted": 1, "angle_from_the_leaving_atom": 56}], "other_changing_bonds": [{"atoms": "O12–H33", "length_ang": 1.243, "bond_order": 0.39}]}, {"point": "the products' complex", "molecules": "GeSi₉H₁₈O₂ + 3 H₂O", "free_energy_at_25_C_kJ_per_mol": {"ωB97M-V": 16.2, "PBE0-D3(BJ)": 32.9, "r²SCAN-D4": 22.5, "LC-ωPBE-D3(BJ)": 23.7, "ωB97M-V in C-PCM": 22.8}, "energy_without_thermal_terms_by_ωB97M-V_kJ_per_mol": -21.8, "centre": "Ge2", "centre's_charge": 0.84, "centre's_neighbours": [{"atoms": "Ge2–Si10", "group": "SiH₃(Si), which leaves", "length_ang": 4.418, "bond_order": 0, "charge": 0.41}, {"atoms": "Ge2–O1", "group": "OH", "length_ang": 1.846, "bond_order": 0.72, "charge": -0.84, "hydrogen_bonds_accepted": 1}, {"atoms": "Ge2–Si3", "group": "SiH₂(Si)", "length_ang": 2.41, "bond_order": 0.94, "charge": 0.23}, {"atoms": "Ge2–Si11", "group": "SiH₂(Si)", "length_ang": 2.409, "bond_order": 0.94, "charge": 0.25}, {"atoms": "Ge2–O15", "group": "OH", "length_ang": 1.821, "bond_order": 0.76, "charge": -0.85, "hydrogen_bonds_accepted": 1}]}], "barrier": {"at_25_C_kJ_per_mol": {"ωB97M-V": 150.5, "PBE0-D3(BJ)": 147.1, "r²SCAN-D4": 141.9, "LC-ωPBE-D3(BJ)": 165.3, "ωB97M-V in C-PCM": 162.1}, "range_over_the_methods_kJ_per_mol": 23.4, "that_range_as_percent_of_ωB97M-V's_barrier": 16, "by_ωB97M-V_it_runs": "from the separate reactants to saddle 1", "its_parts_by_ωB97M-V_kJ_per_mol": {"energy_in_a_vacuum": 155.4, "the_continuum": -41.3, "zero_point_energy": -8.5, "thermal_enthalpy": 0.4, "minus_T_times_entropy": 44.4}, "the_same_rise_by_the_structures'_B3LYP-D4_kJ_per_mol": 160.5}, "rates": [{"celsius": 25, "barrier_by_ωB97M-V_kJ_per_mol": 150.5, "log10_of_the_rate_per_second_in_pure_water": {"ωB97M-V": -13.6, "PBE0-D3(BJ)": -13.0, "r²SCAN-D4": -12.1, "LC-ωPBE-D3(BJ)": -16.2, "ωB97M-V in C-PCM": -15.6}}, {"celsius": 80, "barrier_by_ωB97M-V_kJ_per_mol": 159.6, "log10_of_the_rate_per_second_in_pure_water": {"ωB97M-V": -10.7, "PBE0-D3(BJ)": -10.2, "r²SCAN-D4": -9.5, "LC-ωPBE-D3(BJ)": -12.9, "ωB97M-V in C-PCM": -12.5}}, {"celsius": 160, "barrier_by_ωB97M-V_kJ_per_mol": 173.1, "log10_of_the_rate_per_second_in_pure_water": {"ωB97M-V": -7.9, "PBE0-D3(BJ)": -7.5, "r²SCAN-D4": -6.9, "LC-ωPBE-D3(BJ)": -9.7, "ωB97M-V in C-PCM": -9.3}}], "net_reaction": {"about": "That bond's reaction with the neutral reagent, between separate molecules in the continuum with no explicit water, each at 1 mol/L but for water, which is pure. Against eight measured equilibria, ωB97M-V's net reactions are 28 kJ/mol (109%) too favourable for the four in which HF replaces a borate's OH, and 6 (47%) off on average for the rest.", "smiles": "O + [OH][Ge]12[SiH2][SiH]3[SiH2][SiH]([SiH2][SiH]([SiH2]3)[SiH2]1)[SiH2]2 >> [OH][Ge]1([OH])[SiH2][SiH]2[SiH2][SiH]([SiH3])[SiH2][SiH]([SiH2]2)[SiH2]1", "free_energy_at_25_C_kJ_per_mol": {"ωB97M-V": 11.7, "PBE0-D3(BJ)": 27.9, "r²SCAN-D4": 14.4, "LC-ωPBE-D3(BJ)": 24.2, "ωB97M-V in C-PCM": 13.1}, "energy_without_thermal_terms_by_ωB97M-V_kJ_per_mol": -4.2}, "other_saddles_or_held_points": {"about": "These are the structures' own B3LYP-D4 energies, with no thermal terms, above the reactants' complex. None is on the paths above.", "list": [{"between": ["the reactants' complex", "a side reaction's product"], "is_a_saddle": true, "energy_kJ_per_mol": 124.3, "changing_bonds_ang": ["O–Ge 1.97", "Ge–O 2.37", "O–H 1.53", "O–H 1.03"]}, {"between": ["the reactants' complex", "an adduct"], "is_a_saddle": true, "energy_kJ_per_mol": 127.4, "changing_bonds_ang": ["Ge–O 1.99", "O–H 1.28", "O–H 1.15"]}, {"between": ["an adduct", "a side reaction's product"], "is_a_saddle": true, "energy_kJ_per_mol": 129.0, "changing_bonds_ang": ["O–Ge 2.19", "O–H 1.38", "O–H 1.32", "O–H 1.09", "O–H 1.12"]}, {"between": ["an intermediate with the bond broken and a new group on the centre", "an adduct"], "is_a_saddle": false, "energy_kJ_per_mol": 152.9, "changing_bonds_ang": ["Ge–Si 3.91"]}, {"between": ["the reactants' complex", "an intermediate with the bond broken and a new group on the centre"], "is_a_saddle": true, "energy_kJ_per_mol": 154.0, "changing_bonds_ang": ["Ge–Si 3.71", "Ge–O 1.93"]}, {"between": ["the reactants' complex", "an intermediate with the bond broken and a new group on the centre"], "is_a_saddle": false, "energy_kJ_per_mol": 156.2, "changing_bonds_ang": ["Ge–Si 3.90"]}]}, "starts_in_the_search": 8893, "series": ["M(OH)–M′ in a ten-atom cage, as on a (111) face, in which what changes is the elements", "Ge(OH)–Si at a corner of a ten-atom cage cut from silicon and capped with H, as on a (111) face, with Si elsewhere with each etchant"], "structures_ang": {"the separate cluster": ["O -2.942 -2.052 1.758", "Ge -1.588 -1.069 0.973", "Si 0.101 -0.525 2.595", "Si 1.820 0.616 1.474", "Si 0.957 2.573 0.504", "Si -0.705 2.055 -1.072", "Si 0.202 0.664 -2.733", "Si 1.054 -1.309 -1.785", "Si 2.706 -0.764 -0.207", "Si -0.681 -2.491 -0.731", "Si -2.475 0.941 -0.003", "H -3.374 -1.546 2.464", "H -0.486 0.329 3.663", "H 0.617 -1.773 3.220", "H 2.897 0.975 2.442", "H 2.058 3.319 -0.167", "H 0.388 3.451 1.565", "H -1.208 3.313 -1.697", "H -0.845 0.329 -3.738", "H 1.299 1.386 -3.435", "H 1.649 -2.160 -2.857", "H 3.824 -0.055 -0.890", "H 3.255 -2.009 0.400", "H -1.745 -2.845 -1.709", "H -0.166 -3.744 -0.117", "H -3.544 0.594 -0.979", "H -3.068 1.797 1.060"], "the reactants' complex": ["O -2.495 -0.891 -0.314", "Ge -0.942 0.093 -0.457", "Si 0.821 -0.937 0.812", "Si 2.723 0.428 0.620", "Si 2.234 2.558 1.480", "Si 0.490 3.561 0.267", "Si 1.110 3.726 -1.993", "Si 1.609 1.609 -2.882", "Si 3.341 0.627 -1.637", "Si -0.300 0.247 -2.766", "Si -1.449 2.251 0.450", "O -1.652 -3.050 3.195", "O -3.262 -1.055 2.268", "O -1.040 -4.616 1.044", "O -1.907 -3.389 -1.225", "H -2.333 -1.811 -0.651", "H 0.420 -1.053 2.239", "H 1.098 -2.301 0.287", "H 3.851 -0.171 1.392", "H 1.849 2.447 2.915", "H 3.447 3.417 1.395", "H 0.224 4.925 0.810", "H 2.308 4.604 -2.111", "H 0.005 4.352 -2.773", "H 2.037 1.757 -4.304", "H 4.564 1.469 -1.743", "H 3.660 -0.718 -2.194", "H -0.009 -1.116 -3.289", "H -1.415 0.829 -3.562", "H -2.575 2.866 -0.304", "H -1.860 2.104 1.874", "H -2.224 -2.299 2.889", "H -0.831 -2.628 3.492", "H -3.039 -0.194 2.653", "H -3.006 -0.978 1.310", "H -1.270 -4.058 1.832", "H -1.478 -5.466 1.199", "H -1.570 -3.860 -0.420", "H -1.132 -3.278 -1.796"], "saddle 1": ["O -0.300 -3.489 -0.627", "Ge -0.223 -1.809 0.057", "Si -0.064 -0.221 -1.762", "Si -1.680 1.480 -1.637", "Si -3.612 0.724 -0.541", "Si -3.138 0.281 1.716", "Si -2.117 2.123 2.759", "Si -0.171 2.861 1.673", "Si -0.826 3.358 -0.523", "Si 1.524 1.219 1.776", "Si -1.848 -1.677 1.828", "O 1.454 -1.908 0.919", "O 3.275 -2.232 -0.641", "O 4.010 0.304 -0.951", "O 1.816 -3.429 -2.558", "H 0.360 -3.588 -1.347", "H -0.267 -1.022 -3.002", "H 1.312 0.332 -1.790", "H -2.032 1.839 -3.043", "H -4.145 -0.502 -1.199", "H -4.659 1.780 -0.628", "H -4.418 -0.030 2.422", "H -1.825 1.726 4.169", "H -3.155 3.194 2.827", "H 0.123 4.198 2.292", "H 0.327 3.878 -1.315", "H -1.882 4.413 -0.558", "H 2.561 1.971 0.942", "H 2.056 1.598 3.148", "H -1.105 -1.804 3.109", "H -2.724 -2.871 1.669", "H 1.580 -0.978 1.309", "H 2.404 -2.093 0.139", "H 3.575 -1.298 -0.857", "H 2.834 -2.618 -1.447", "H 3.725 0.677 -1.800", "H 3.487 0.792 -0.286", "H 1.583 -2.919 -3.351", "H 2.188 -4.261 -2.894"], "the products' complex": ["O 1.566 -2.384 1.383", "Ge 0.271 -1.543 0.371", "Si -0.445 0.160 1.918", "Si 0.852 2.107 1.646", "Si 2.845 1.636 0.496", "Si 2.401 0.986 -1.718", "Si 1.170 2.653 -2.820", "Si -0.839 3.147 -1.709", "Si -0.366 3.761 0.507", "Si -2.313 1.325 -1.777", "Si 1.234 -1.057 -1.783", "O 0.399 -3.443 3.634", "O -2.544 -2.713 -2.191", "O -2.112 -3.357 2.529", "O -1.013 -2.802 0.087", "H 2.073 -3.039 0.876", "H -1.889 0.434 1.704", "H -0.257 -0.397 3.284", "H 1.189 2.624 3.005", "H 3.696 2.858 0.477", "H 3.595 0.559 1.198", "H 3.693 0.794 -2.439", "H 1.996 3.891 -2.887", "H 0.887 2.214 -4.215", "H -1.494 4.298 -2.396", "H -1.633 4.031 1.242", "H 0.434 5.018 0.495", "H -3.602 1.665 -1.118", "H -2.580 0.907 -3.177", "H 2.160 -2.181 -2.090", "H 0.150 -1.035 -2.799", "H 0.897 -3.115 2.845", "H 0.703 -4.354 3.766", "H -2.081 -2.091 -2.772", "H -2.000 -2.727 -1.366", "H -2.582 -2.600 2.910", "H -1.248 -3.394 3.011", "H -1.497 -3.009 0.928", "H -1.718 0.174 -1.057"]}, "run_times": ["search by a learned potential (OrbMol-v2) plus a model of solvation (39 atoms): 978 s on 32 vCPUs (Intel Xeon).", "convergence of saddles, with the descents to their ends, by B3LYP-D4 in C-PCM water, in PySCF, 14 runs (39 atoms): 497 to 8,842 s each on 32 vCPUs (AMD EPYC, Intel Xeon).", "relaxation of the lowest candidates by B3LYP-D4 in C-PCM water, in PySCF, 2 runs (39 atoms): 1,567 to 2,345 s each on 32 vCPUs (AMD EPYC).", "vibrations by B3LYP-D4 in C-PCM water, in PySCF, 8 runs (27 to 39 atoms): 1,071 to 2,474 s each on 32 vCPUs (AMD EPYC, Intel Xeon).", "def2-TZVPD single points in PySCF, in four functionals in SMD water, and in ωB97M-V also in C-PCM and a vacuum, 5 runs (39 atoms): 804 to 1,419 s each on 16 vCPUs (AMD EPYC, Intel Xeon).", "search by a learned potential (OrbMol-v2) plus a model of solvation, 3 runs (12 to 30 atoms): 287 to 476 s each on 16 vCPUs (AMD EPYC, Intel Xeon).", "relaxation of the lowest candidates by B3LYP-D4 in C-PCM water, in PySCF, 2 runs (27 to 30 atoms): 99 to 935 s each on 16 vCPUs (AMD EPYC, Intel Xeon).", "relaxation of the lowest candidates by B3LYP-D4 in C-PCM water, in PySCF, 2 runs (3 to 12 atoms): 17 to 133 s each on 4 vCPUs (AMD EPYC).", "vibrations by B3LYP-D4 in C-PCM water, in PySCF, 2 runs (3 to 12 atoms): 7 to 235 s each on 4 vCPUs (AMD EPYC, Intel Xeon).", "search by a learned potential (OrbMol-v2) plus a model of solvation (3 atoms): 10 s on 4 vCPUs (AMD EPYC).", "def2-TZVPD single points in PySCF, in four functionals in SMD water, and in ωB97M-V also in C-PCM and a vacuum, 2 runs (27 to 30 atoms): 669 to 1,109 s each on 8 vCPUs (AMD EPYC).", "def2-TZVPD single points in PySCF, in four functionals in SMD water, and in ωB97M-V also in C-PCM and a vacuum, 2 runs (3 to 12 atoms): 18 to 81 s each on 4 vCPUs (AMD EPYC)."]}